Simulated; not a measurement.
{"material": "amorphous SiO₂/largely crystalline HfO₂ with an oxide layer of 75% Y and 25% Tl", "family": "dipole layers between amorphous silica and largely crystalline hafnia", "design": {"dopant": "Tl", "codopant": "Y", "share": 75}, "added_cations_1e14_per_cm2": {"Tl": 1.81, "Y": 5.44}, "method": "Learned potentials made this structure. NEP89 quenched the two films, and PET-MAD relaxed them, and then, with every mass set to 25 u, melted the middle of the stack at 5000 K, held it at 3200 K for 4.5 ps, cooled it to 1400 K in 9 ps and then to 100 K, and relaxed it. r²SCAN at 500 eV (PAW, Γ point, dipole correction) then relaxed it for up to 12 steps, towards 0.12 eV/Å. Atoms tagged 0 stayed where the potentials put them, and those tagged 2 moved as one body. The undoped stacks' and crystalline oxides' values were calculated beforehand in the DFT code, with the same PAW files. A threshold shift is the vacuum step of a blank, which is the same stack with a layer of HfO₂, less this stack's.", "check_against_measurements": "This method missed its check: for six elements, differences between mean shifts were 0.32 V off, where 0.25 was allowed and predicting no change gives 0.44. That supports a large change's direction, and not its size. The other quantities are unchecked. No measured shift was compared for Tl. Measured with Y alone, in other stacks: −0.14 V for 0.1 nm of its oxide, and −0.22 V for 0.7 nm (Zheng et al., IEEE Transactions on Electron Devices, 2022).", "limits": "There is no silicon channel, gate metal or fixed charge, and the layer was put at the interface by hand. The potentials have no explicit long-range electrostatics. PET-MAD's energies favour large dipoles more than r²SCAN's do, so it probably exaggerates differences between layers. The slab's free faces can set its gap. The melt's height is fixed by an assumed volume for each oxide, which the added thickness mostly repeats.", "note": "This is one small glass. Its step scatters from glass to glass by 0.6 to 1.2 V, depending on the layer, so only the mean of many is a prediction. A state's shares are as the DFT code divides it among the atoms, and another division would give other shares.", "zero_of_the_shifts": "The blank only adds HfO₂ to HfO₂, which should shift nothing, yet its vacuum step lies 0.26 ± 0.05 V from that of the stack with no layer, for an unknown cause. So the zero of these shifts is unsure by about that much, and those from the blank were mostly more negative than the measured ones.", "threshold_shift_of_all_cells_V": {"mean": -0.614, "standard_error": 0.071, "cells": 126, "mean_from_the_stack_with_no_layer": -0.345}, "r2SCAN": {"vacuum_step_hafnia_less_silica_eV": -1.092, "slab_gap_eV": 4.065, "highest_filled_state_shares": {"Si": 0.01, "O": 0.91, "Hf": 0.0, "Tl": 0.01, "Y": 0.06}, "lowest_empty_state_shares": {"Si": 0.01, "O": 0.39, "Hf": 0.42, "Tl": 0.16, "Y": 0.02}, "threshold_shift_V": 0.241, "largest_force_left_eV_per_angstrom": 0.06, "dopants": {"Tl": {"effective_coordination_number": 4.86, "oxygen_bond_angstrom": 2.803, "share_of_its_oxygens_on_Si": 0.67, "share_of_its_oxygens_on_Hf": 0.56}, "Y": {"effective_coordination_number": 4.94, "oxygen_bond_angstrom": 2.223, "share_of_its_oxygens_on_Si": 0.22, "share_of_its_oxygens_on_Hf": 0.74}}, "Si_O_Si_bridges": 45, "oxygens_on_one_Si": 6, "O_O_bonds": 0}, "structure_from_the_learned_potentials": {"cell_angstrom": [10.5, 10.5, 29.0], "elements": "Si O Si O O O O O O Si O O O O Si Si O Si O Si O O O O Si O Si Si O O Si O O Si Si Si O O O Si O Si O O O Si Si Si Si O O O O O O O O O O O Si Si O O Si O O Si O O O O O O O Hf Hf O O Hf O O O Hf O O Hf O Hf O O Hf O Hf O O Hf Hf O O Hf O O Hf O O O O Hf Hf Hf O O O O O Hf O Hf O O O O O O O O Hf Hf O O O Hf Hf Hf O O O O O O Hf Hf O O O Tl Y O O Y O O Y O Y Tl O O Y O Y", "tags": "000101000011010100011110011110011111011001010010000110010001110111100011112121111121212121212111112212112121222211122122222112111221221212221222111111111111111111", "positions_angstrom": [[9.522, 5.212, 6.405], [1.116, 10.161, 7.615], [8.882, 2.516, 6.398], [1.575, 9.173, 15.64], [2.77, 6.05, 5.572], [8.159, 2.832, 12.464], [8.828, 3.955, 5.621], [6.67, 3.954, 8.971], [2.35, 8.626, 5.69], [1.227, 9.735, 6.025], [1.232, 6.542, 15.822], [9.532, 5.776, 13.287], [7.623, 1.512, 6.131], [4.69, 8.378, 9.95], [9.323, 7.994, 6.344], [3.376, 4.434, 9.149], [2.025, 3.406, 5.31], [4.542, 7.228, 8.855], [2.175, 1.933, 7.36], [2.751, 0.347, 11.143], [8.842, 1.453, 10.367], [0.826, 1.886, 9.496], [2.494, 1.893, 11.555], [5.944, 7.46, 8.036], [6.15, 8.318, 6.656], [4.169, 10.287, 11.682], [1.66, 8.203, 11.906], [9.979, 7.952, 9.557], [2.758, 0.247, 9.522], [8.635, 5.38, 7.772], [1.447, 2.0, 5.903], [7.286, 9.899, 10.573], [6.079, 2.276, 11.009], [7.173, 9.639, 12.174], [9.132, 2.829, 11.186], [1.427, 2.803, 10.711], [1.71, 0.561, 5.182], [4.256, 3.114, 9.403], [5.925, 8.5, 12.301], [3.375, 7.465, 6.14], [9.518, 6.581, 5.562], [6.657, 2.149, 12.568], [7.717, 8.217, 6.237], [4.215, 5.782, 9.539], [3.365, 7.484, 7.766], [2.111, 4.739, 6.286], [2.019, 7.746, 15.007], [8.258, 4.146, 8.747], [6.875, 0.624, 7.297], [3.033, 4.495, 7.581], [9.944, 7.774, 7.85], [6.844, 0.544, 12.893], [0.164, 2.996, 11.694], [5.924, 9.937, 6.749], [8.842, 2.826, 7.996], [9.829, 9.571, 9.811], [4.935, 7.755, 5.685], [0.576, 4.932, 6.784], [10.242, 9.147, 5.656], [8.823, 7.108, 10.251], [8.522, 0.0, 9.71], [5.793, 2.662, 9.449], [5.98, 1.523, 8.289], [1.271, 7.794, 13.449], [4.516, 8.708, 11.498], [8.878, 4.14, 10.245], [1.625, 9.863, 11.814], [1.67, 0.915, 8.513], [10.326, 1.927, 6.026], [8.086, 10.448, 8.142], [2.089, 4.176, 10.141], [3.255, 7.786, 11.924], [10.486, 3.74, 18.381], [8.975, 4.266, 16.242], [1.348, 4.689, 23.813], [1.4, 10.029, 17.473], [8.354, 6.134, 22.283], [8.341, 1.036, 20.104], [8.306, 6.369, 20.123], [10.189, 2.606, 16.585], [10.112, 6.398, 17.93], [6.518, 1.193, 18.123], [6.597, 2.298, 21.807], [9.972, 2.281, 19.761], [1.342, 2.245, 23.75], [4.959, 8.877, 19.618], [3.097, 3.541, 23.389], [1.343, 1.557, 20.252], [6.598, 3.548, 23.394], [1.377, 6.403, 19.933], [4.852, 9.939, 23.81], [3.19, 2.314, 19.807], [10.095, 7.541, 21.792], [3.093, 7.756, 19.507], [6.3, 6.439, 17.958], [3.249, 9.074, 17.775], [6.624, 2.456, 19.681], [4.827, 10.401, 18.122], [6.602, 10.268, 21.996], [8.354, 9.946, 23.808], [1.392, 5.36, 17.666], [3.102, 5.012, 21.998], [6.537, 3.788, 18.009], [6.582, 7.639, 19.669], [10.098, 10.267, 21.986], [8.226, 8.773, 19.408], [3.096, 2.291, 21.802], [1.381, 8.958, 19.473], [4.852, 0.882, 22.288], [10.102, 8.795, 23.376], [1.349, 0.879, 22.275], [10.09, 2.295, 21.796], [3.618, 7.428, 14.974], [8.332, 3.533, 19.907], [4.811, 6.313, 20.113], [8.35, 2.253, 23.759], [4.852, 6.13, 22.286], [2.795, 3.756, 18.413], [3.103, 8.793, 23.38], [6.612, 7.546, 21.801], [3.105, 7.539, 21.797], [3.104, 10.264, 21.989], [4.846, 4.691, 23.818], [3.208, 6.328, 17.976], [4.812, 1.046, 20.076], [1.351, 7.498, 23.745], [2.938, 1.095, 18.203], [3.0, 2.499, 16.655], [10.138, 7.812, 19.423], [8.361, 7.502, 23.758], [6.601, 5.019, 22.004], [8.435, 8.867, 12.769], [8.349, 0.886, 22.281], [1.351, 6.125, 22.279], [4.783, 4.932, 18.388], [4.844, 2.248, 23.763], [4.87, 3.591, 19.904], [4.857, 7.499, 23.756], [8.351, 4.696, 23.814], [10.1, 5.012, 21.994], [1.431, 3.902, 16.19], [6.607, 8.796, 23.386], [10.097, 3.542, 23.385], [1.352, 9.939, 23.8], [1.342, 1.337, 16.149], [8.509, 1.535, 16.119], [3.455, 4.918, 14.086], [9.415, 6.174, 15.286], [5.948, 2.821, 13.821], [6.256, 9.269, 17.172], [8.124, 6.734, 12.26], [7.372, 6.928, 14.952], [10.216, 1.146, 18.104], [8.385, 5.008, 18.36], [4.59, 1.268, 16.315], [6.396, 2.533, 16.033], [10.23, 10.486, 13.946], [4.456, 4.04, 16.426], [0.861, 7.673, 10.567], [5.682, 7.537, 16.024], [10.134, 9.05, 17.658], [8.316, 10.374, 17.857]]}, "structure_after_r2SCAN": {"cell_angstrom": [10.5, 10.5, 29.0], "elements": "Si O Si O O O O O O Si O O O O Si Si O Si O Si O O O O Si O Si Si O O Si O O Si Si Si O O O Si O Si O O O Si Si Si Si O O O O O O O O O O O Si Si O O Si O O Si O O O O O O O Hf Hf O O Hf O O O Hf O O Hf O Hf O O Hf O Hf O O Hf Hf O O Hf O O Hf O O O O Hf Hf Hf O O O O O Hf O Hf O O O O O O O O Hf Hf O O O Hf Hf Hf O O O O O O Hf Hf O O O Tl Y O O Y O O Y O Y Tl O O Y O Y", "tags": "000101000011010100011110011110011111011001010010000110010001110111100011112121111121212121212111112212112121222211122122222112111221221212221222111111111111111111", "positions_angstrom": [[9.522, 5.212, 6.405], [1.116, 10.161, 7.615], [8.882, 2.516, 6.398], [1.011, 9.102, 15.226], [2.77, 6.05, 5.572], [8.085, 2.756, 12.463], [8.828, 3.955, 5.621], [6.67, 3.954, 8.971], [2.35, 8.626, 5.69], [1.227, 9.735, 6.025], [0.734, 6.462, 15.474], [9.253, 5.653, 12.988], [7.623, 1.512, 6.131], [4.664, 8.407, 9.919], [9.323, 7.994, 6.344], [3.357, 4.438, 9.152], [2.025, 3.406, 5.31], [4.542, 7.228, 8.855], [2.175, 1.933, 7.36], [2.698, 0.345, 11.112], [8.825, 1.437, 10.371], [0.8, 1.87, 9.487], [2.419, 1.874, 11.565], [5.944, 7.46, 8.036], [6.15, 8.318, 6.656], [4.08, 10.273, 11.703], [1.55, 8.151, 11.689], [9.896, 7.936, 9.51], [2.8, 0.296, 9.493], [8.635, 5.38, 7.772], [1.447, 2.0, 5.903], [7.211, 9.897, 10.557], [6.089, 2.183, 10.902], [7.062, 9.6, 12.153], [9.077, 2.819, 11.201], [1.376, 2.798, 10.703], [1.71, 0.561, 5.182], [4.244, 3.129, 9.398], [5.791, 8.483, 12.287], [3.375, 7.465, 6.14], [9.518, 6.581, 5.562], [6.569, 2.091, 12.464], [7.717, 8.217, 6.237], [4.21, 5.786, 9.548], [3.365, 7.484, 7.766], [2.111, 4.739, 6.286], [1.544, 7.664, 14.703], [8.258, 4.146, 8.747], [6.875, 0.624, 7.297], [3.033, 4.495, 7.581], [9.944, 7.774, 7.85], [6.723, 0.503, 12.869], [0.118, 3.002, 11.69], [5.924, 9.937, 6.749], [8.842, 2.826, 7.996], [9.77, 9.547, 9.839], [4.935, 7.755, 5.685], [0.576, 4.932, 6.784], [10.242, 9.147, 5.656], [8.7, 7.119, 10.147], [8.476, -0.013, 9.726], [5.775, 2.667, 9.406], [5.98, 1.523, 8.289], [0.968, 7.662, 13.112], [4.408, 8.703, 11.463], [8.848, 4.124, 10.25], [1.544, 9.812, 11.638], [1.67, 0.915, 8.513], [10.326, 1.927, 6.026], [8.086, 10.448, 8.142], [2.06, 4.164, 10.131], [3.144, 7.754, 11.799], [9.812, 3.547, 17.908], [8.296, 4.096, 15.785], [0.656, 4.499, 23.283], [0.689, 9.902, 17.064], [7.662, 5.944, 21.753], [7.659, 0.836, 19.563], [7.636, 6.195, 19.607], [9.517, 2.463, 16.087], [9.432, 6.207, 17.419], [5.829, 1.012, 17.619], [5.904, 2.109, 21.277], [9.291, 2.07, 19.244], [0.65, 2.056, 23.221], [4.319, 8.697, 19.076], [2.405, 3.352, 22.86], [0.664, 1.336, 19.718], [5.906, 3.358, 22.864], [0.69, 6.183, 19.397], [4.159, 9.75, 23.28], [2.51, 2.135, 19.287], [9.403, 7.351, 21.262], [2.435, 7.606, 19.013], [5.661, 6.265, 17.43], [2.534, 8.94, 17.361], [5.942, 2.272, 19.178], [4.148, 10.227, 17.585], [5.909, 10.078, 21.467], [7.662, 9.756, 23.278], [0.762, 5.206, 17.287], [2.409, 4.822, 21.468], [5.869, 3.624, 17.548], [5.913, 7.448, 19.154], [9.406, 10.078, 21.456], [7.54, 8.59, 18.87], [2.404, 2.101, 21.272], [0.664, 8.758, 19.001], [4.16, 0.693, 21.758], [9.409, 8.605, 22.846], [0.657, 0.69, 21.745], [9.398, 2.105, 21.266], [3.133, 7.342, 14.694], [7.655, 3.328, 19.417], [4.159, 6.136, 19.603], [7.658, 2.063, 23.229], [4.16, 5.941, 21.756], [2.105, 3.602, 17.928], [2.411, 8.604, 22.85], [5.92, 7.357, 21.271], [2.413, 7.35, 21.267], [2.411, 10.074, 21.459], [4.153, 4.502, 23.288], [2.564, 6.173, 17.532], [4.115, 0.854, 19.551], [0.659, 7.308, 23.215], [2.274, 0.955, 17.667], [2.335, 2.358, 16.132], [9.426, 7.628, 18.908], [7.669, 7.313, 23.228], [5.908, 4.829, 21.474], [8.29, 8.773, 12.723], [7.657, 0.697, 21.751], [0.658, 5.936, 21.749], [4.117, 4.768, 17.89], [4.152, 2.059, 23.234], [4.182, 3.403, 19.39], [4.164, 7.309, 23.226], [7.658, 4.507, 23.285], [9.408, 4.823, 21.464], [0.745, 3.81, 15.707], [5.914, 8.606, 22.856], [9.405, 3.353, 22.856], [0.66, 9.75, 23.27], [0.677, 1.226, 15.634], [7.849, 1.389, 15.693], [2.494, 4.846, 13.738], [8.947, 6.008, 14.968], [5.663, 2.827, 13.519], [5.594, 9.122, 16.608], [7.827, 6.676, 12.068], [6.961, 6.737, 14.417], [9.58, 0.94, 17.588], [7.721, 4.803, 17.878], [3.907, 1.127, 15.788], [5.764, 2.379, 15.643], [10.08, 10.527, 13.459], [3.774, 3.901, 15.956], [0.824, 7.604, 10.342], [5.231, 7.349, 15.464], [9.459, 8.854, 17.137], [7.642, 10.205, 17.326]]}, "run_times": ["melt and quench of 2 cells with the learned potential PET-MAD, 64 runs (162 atoms): 1,993 to 5,493 s each on 4 vCPUs (AMD EPYC, Intel Xeon).", "r²SCAN relaxation, 126 runs (162 atoms): 98 to 1,571 s each on 16 vCPUs (AMD EPYC, Intel Xeon).", "HSE06 single point, 3 runs (162 atoms): 834 to 1,563 s each on 16 vCPUs (Intel Xeon)."]}